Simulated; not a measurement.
{"formula": "SrCuSb", "space_group": "P6_3/mmc", "property": "infrared spectrum", "method": {"name": "r²SCAN+rVV10, from the harmonic vibrations at Γ and the Born charges, with the response to a field in r²SCAN", "program": "dft", "known_error": "In our tests of r²SCAN on 200 measured infrared and Raman lines of 41 crystals, half of the frequencies were within 1.6% and nine in ten within 7%, soft ones worst, but no intensity was compared with a measurement."}, "notes": ["By symmetry, the optical modes are 2E2g, seen in Raman spectra alone; 2A2u + 2E1u, seen in infrared spectra alone; and 2B1g + B2u + E2u, seen in neither.", "The lines are at their harmonic, transverse frequencies. Stability away from Γ wasn't calculated. Intensities are areas, averaged over directions and for a mole of the formula as it's written. A relative one has the largest as 100, and is null where symmetry forbids the line. Brackets give the direction of the field that is absorbed. Only the main shares of the kinetic energy are given. A line with no motion named may still stretch bonds."], "caution": "Some of these results are doubtful; see the notes after them.", "structure": {"cell": {"a": 4.494, "c": 8.806}, "sites": [["Sr", "2a", 0, 0, 0], ["Cu", "2c", "1/3", "2/3", 0.25], ["Sb", "2d", "1/3", "2/3", 0.75]], "relaxed_in": "r²SCAN+rVV10", "starting_structure": "a calculated one from the Materials Project"}, "values": {"infrared_active_lines": 4, "strongest_line_cm-1": null}, "ground_state": {"method": "r²SCAN+rVV10", "program": "dft", "energy_above_hull_meV_per_atom": 0, "magnetic_order": "none"}, "notes_on_the_results": {"notes": ["In r²SCAN+rVV10 the gap is only 0.05 eV, which is too small for us to rely on the response to a field. So the spectrum's numbers are only as calculated, and none but the number of lines counts as a value.", "The second strongest line, at 115 cm⁻¹, is 91% as strong as the strongest, so a small error could make them change places.", "The Born charges, as means over directions and each element's atoms, are 2.46 for Sr, 0.37 for Cu and −2.83 for Sb.", "The highest longitudinal wave lies at 196 cm⁻¹.", "Spin–orbit coupling closes the gap in r²SCAN+rVV10, so these values, which leave it out, may be far off.", "The remaining notes are on the crystal's structure and ground state.", "In r²SCAN+rVV10, a gap as narrow as this crystal's is often half the real one, or less."]}, "run_times": {"this_property": ["r²SCAN+rVV10 finite-difference Γ-point phonons with their ground state (6 atoms, 405 k-points): 36 s on 16 vCPUs (AMD EPYC).", "r²SCAN DFPT permittivity and Born charges with their ground state (6 atoms, 405 k-points, 1,372-point k-mesh for the density and further k-points of its own for the field's response): 2.0 min on 16 vCPUs (AMD EPYC).", "Together these used 42 vCPU-minutes."]}}